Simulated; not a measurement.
{"property": "migration barrier, by several methods", "host": "AlN", "host_structure": "wurtzite", "defect": "interstitial P", "charge": -1, "unpaired_electrons": 0, "definition": "The highest point of the lowest path that was found on which the guest can travel without end in at least one direction, counted from the defect's lowest form (a form is a relaxed local minimum), at a fixed charge and spin. As for diffusion in equilibrium, the path needn't pass through that form, though a guest that starts there has to get out of it first. The guest may take a host atom's site while that atom stays beside it (within 3.3 Å for the lowest form, unless the path has a lower one, and about 4.7 Å on the way, or 0.3 Å more in the larger cell). It leaves out the energy to form the defect, and any trapping at others. That path is r²SCAN's, for travel in all three dimensions. A rough first look in r²SCAN tried the charges +5, +3, +1 and −1. This one was taken as the lowest of those over part of the gap. It needn't be the stable one at a given Fermi level.", "in_every_method": "The structures are r²SCAN's, in fixed supercells on the host's r²SCAN lattice, and the other methods' values are at those. A method shares the doubts of those that it builds on. There is no zero-point, thermal or spin–orbit term, and the two functionals have no added dispersion term. The values are for supercells with no spin polarisation, and a state with opposite moments on two parts of the defect can be lower. A charged cell has a uniform background, and no correction, which would nearly cancel in a barrier.", "check_against_measurements": "Only the two functionals were set against measurements of anything like this defect. The search can miss a lower form or path, which no later method would mend, and a measured barrier can include trapping or be along a harder direction.", "methods": [{"method": "r²SCAN", "program": "dft", "how": "Plane-wave PAW DFT, on the host's r²SCAN lattice, with the supercell fixed and all atoms free. Forms were relaxed from many starts and joined by climbing-image elastic bands, in r²SCAN at 420 eV, in 96 sites with one mean-value k-point. The search then went on from its low forms and hops in 300 sites with the Γ point. In all it took 107 relaxations and 99 bands in r²SCAN. r²SCAN's barrier is from single points on the deciding structures, at 520 eV with one mean-value k-point. Those runs were made earlier, and aren't among the times below.", "known_error": "It missed 10 loosely measured barriers of interstitials, most in nitrides, by 0.43 eV on average (at worst 1.15 too low).", "barrier_eV": 1.42}, {"method": "HSE06", "program": "dft", "how": "r²SCAN's value, plus the change from r²SCAN to HSE06 in self-consistent single points, in 96 sites at 520 eV with one mean-value k-point.", "known_error": "With its own structures it did about as well as r²SCAN on those.", "barrier_eV": 1.44}, {"method": "RPA+ on r²SCAN's orbitals", "program": "dft", "how": "r²SCAN's value, plus the change from r²SCAN to exact exchange with random-phase correlation and a local short-range correction, evaluated once on r²SCAN's orbitals. That is for the whole cell of 96 sites at 500 eV, without the cores' correlation, at the one k-point (½, ½, 0).", "known_error": "It wasn't checked on this sort of defect, and was no nearer than r²SCAN to other guests' measured barriers. Another k-point moved its change by up to 0.24 eV in a test with a small gap, and by 0.03 or less in four others.", "barrier_eV": 1.48, "each_run_with_its_scf": ["7.9 minutes on 32 vCPUs, with 17 GiB", "7.8 minutes on 32 vCPUs, with 17 GiB"]}, {"method": "RPA+ on HSE06's orbitals", "program": "dft", "how": "HSE06's value, plus the change from HSE06 to exact exchange with random-phase correlation and a local short-range correction, evaluated once on HSE06's orbitals. That is for the whole cell of 96 sites at 500 eV, without the cores' correlation, at the one k-point (½, ½, 0).", "known_error": "It wasn't checked on this sort of defect, and was no nearer than r²SCAN to other guests' measured barriers. Other k-points moved its change by up to 0.05 eV in five hops in Si and Ge.", "barrier_eV": 1.48, "each_run_with_its_scf": ["9.8 minutes on 32 vCPUs, with 24 GiB", "11.1 minutes on 32 vCPUs, with 24 GiB"]}, {"method": "CCSD(T) embedded in RPA+", "program": "dft", "how": "The value in RPA+ on HSE06's orbitals, plus the change when coupled cluster with singles, doubles and perturbative triples replaces it for 62 electrons on and around 1 P, 7 N and 10 Al, in the same cell and at the same k-point. It keeps about 8 to 11 virtual natural orbitals for each occupied one, with an MP2 correction for more. The rest of the crystal stays in RPA+.", "known_error": "It wasn't checked on this sort of defect, and was no nearer than r²SCAN to other guests' measured barriers. A larger region or more virtual orbitals moved it by up to 0.03 eV in five simple closed-shell hops.", "barrier_eV": 1.49, "each_run_with_its_scf_and_rpa": ["34.1 minutes on 32 vCPUs, with 39 GiB", "34.3 minutes on 32 vCPUs, with 39 GiB"]}], "warnings_in_those_runs": {"correlation_precision": "With these settings, the correlated method runs partly below double precision."}, "structures": {"about": "r²SCAN's places in the smaller cell, in Å, of the atoms near the change, at the minimum and then at the saddle, where like atoms are paired by nearness. The saddle needn't lie beside the minimum, so the arrows needn't show a single hop, and an atom's periodic image may be nearer to the guest than the place that is shown. A star marks CCSD(T)'s region.", "unit_cell_ang": [[3.107, 0.0, 0.0], [-1.553, 2.69, 0.0], [0.0, 0.0, 4.978]], "supercell_ang": [[0.0, 0.0, 9.957], [0.0, 10.762, 0.0], [-9.32, 5.381, 0.0]], "atoms": ["P* 0.00 0.00 0.00 → -0.75 -0.45 -1.24", "N* 0.94 0.53 1.34 → 0.34 0.19 0.76", "Al* 0.31 0.17 -2.14 → 0.92 0.52 -1.95", "N* -1.35 -0.79 -2.28 → -1.87 -1.09 -2.47", "Al* 2.03 -0.87 1.11 → 1.84 -0.77 1.01", "Al* 0.27 2.16 1.10 → 0.26 1.96 1.01", "N* 1.91 -0.80 -2.34 → 2.12 -0.77 -2.29", "N* 0.27 2.03 -2.34 → 0.40 2.21 -2.29", "Al* -1.64 -0.95 1.01 → -1.33 -0.78 0.91", "Al* 0.34 0.18 3.17 → 0.25 0.14 3.31", "Al* -1.32 -2.54 -1.55 → -1.36 -2.64 -1.50", "Al* -2.85 0.11 -1.55 → -2.96 0.13 -1.50", "N* 1.96 -0.91 3.05 → 1.86 -0.80 2.92", "N* 0.20 2.13 3.04 → 0.25 2.00 2.92", "N* 0.26 0.14 -4.64 → 0.26 0.14 -4.60", "Al* 3.23 1.85 0.92 → 3.34 1.92 0.93", "Al* 3.37 0.10 -1.59 → 3.54 0.12 -1.54", "Al* 1.78 2.85 -1.59 → 1.89 2.99 -1.54", "N 3.44 0.07 0.30 → 3.39 0.12 0.35", "Al 1.87 -0.80 -4.23 → 1.88 -0.78 -4.17", "Al 0.25 2.00 -4.23 → 0.27 2.00 -4.17", "N 1.79 2.93 0.30 → 1.81 2.86 0.35", "Al -1.33 -0.78 -4.16 → -1.37 -0.80 -4.20", "N 3.34 1.92 -2.13 → 3.35 1.92 -2.12", "N -1.34 -0.78 2.86 → -1.34 -0.78 2.86", "N -1.43 -2.69 0.35 → -1.38 -2.68 0.45", "N -3.03 0.09 0.35 → -3.00 0.13 0.45", "N 1.84 -2.58 0.37 → 1.79 -2.54 0.35", "N -1.31 2.87 0.38 → -1.30 2.80 0.35", "Al 1.80 -2.50 -1.55 → 1.75 -2.48 -1.56", "Al -1.26 2.79 -1.55 → -1.26 2.74 -1.56", "N 3.33 1.91 2.83 → 3.35 1.93 2.83", "Al 3.43 0.13 3.46 → 3.40 0.14 3.43", "Al 1.83 2.88 3.46 → 1.83 2.85 3.43", "N 0.24 -3.43 -2.12 → 0.23 -3.45 -2.16", "N -2.84 1.91 -2.12 → -2.87 1.91 -2.16"]}, "run_times": ["r²SCAN single point, in the DFT code, 2 runs (97 atoms): 8 to 9 s each on 16 vCPUs (AMD EPYC).", "HSE06 single point, in the DFT code, 2 runs (97 atoms): 29 to 32 s each on 16 vCPUs (AMD EPYC).", "RPA+ single point on r²SCAN's orbitals, in the DFT code, 2 runs (97 atoms): 468 to 473 s each on 32 vCPUs (AMD EPYC).", "RPA+ single point on HSE06's orbitals, in the DFT code, 2 runs (97 atoms): 591 to 666 s each on 32 vCPUs (AMD EPYC).", "CCSD(T) within RPA+ single point on HSE06's orbitals, in the DFT code, 2 runs (97 atoms): 2,049 to 2,062 s each on 32 vCPUs (AMD EPYC)."]}